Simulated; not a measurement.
{"formula": "Hf4Zr4In3", "space_group": "Immm", "property": "electric field gradients and quadrupole couplings", "method": {"name": "r²SCAN", "program": "dft", "known_error": "In our tests on 74 crystals, 83 quadrupole couplings of various elements lay typically 10% from the measured ones, and within 25% four times in five, though small ones can be far off."}, "notes": ["The gradients are for atoms at rest. Vzz is the tensor's principal value of largest size. A coupling is the size of eQVzz/h, for the isotope's tabulated quadrupole moment Q (Stone, IAEA, INDC(NDS)-0833, 2021). A site's number counts its element's sites in the structure's order.", "Spin–orbit coupling is left out, which can move the gradients at and beside Hf and In. In our tests it moved some heavy elements' by next to nothing, and Bi's in Bi₂Se₃ by over half."], "caution": "Some of these results are doubtful; see the notes after them.", "values": {"sites": {"Hf1": {"Vzz_1e21_V_per_m2": -13.1, "asymmetry": 0.07, "isotope": "177Hf", "quadrupole_coupling_size_MHz": 1069, "highest_NQR_line_MHz": 229}, "Hf2": {"Vzz_1e21_V_per_m2": -18.6, "asymmetry": 0.23, "isotope": "177Hf", "quadrupole_coupling_size_MHz": 1519, "highest_NQR_line_MHz": 324}, "Zr1": {"Vzz_1e21_V_per_m2": -3.56, "asymmetry": 0.85, "isotope": "91Zr", "quadrupole_coupling_size_MHz": 15.2, "highest_NQR_line_MHz": 4.11}, "Zr2": {"Vzz_1e21_V_per_m2": -4.75, "asymmetry": 0.07, "isotope": "91Zr", "quadrupole_coupling_size_MHz": 20.2, "highest_NQR_line_MHz": 6.05}, "In1": {"Vzz_1e21_V_per_m2": 12.7, "asymmetry": 0.62, "Vzz_axis": "along a (towards a neighbouring In)", "isotope": "115In", "quadrupole_coupling_size_MHz": 237, "highest_NQR_line_MHz": 38.3}, "In2": {"Vzz_1e21_V_per_m2": 13.4, "asymmetry": 0.43, "Vzz_axis": "along a (towards a neighbouring In)", "isotope": "115In", "quadrupole_coupling_size_MHz": 249, "highest_NQR_line_MHz": 40.9}}}, "structure": {"cell": {"a": 3.303, "b": 4.154, "c": 35.891}, "sites": [["Hf", "4i", 0, 0, 0.0921], ["Hf", "4i", 0, 0, 0.2702], ["Zr", "4i", 0, 0, 0.1822], ["Zr", "4i", 0, 0, 0.4545], ["In", "2a", 0, 0, 0], ["In", "4i", 0, 0, 0.3639]], "relaxed_in": "r²SCAN", "starting_structure": "a calculated one from the Alexandria database"}, "ground_state": {"method": "r²SCAN", "program": "dft", "energy_above_hull_meV_per_atom": 47, "magnetic_order": "none"}, "notes_on_the_results": {"notes": ["By Löwdin's projections, In1's p orbital along the axis of Vzz holds 0.71 electrons, and the two across it 0.90 each on average; In2's p orbital along the axis of Vzz holds 0.71 electrons, and the two across it 0.92 each on average. These counts move charge from anions to cations, so they compare only between sites with like neighbours, and to about 0.03 electron. In our tests such counts followed large changes of a gradient, but not always those of about 10%.", "At Hf1, Hf2, Zr1 and Zr2, a coarser mesh of k-points may change the gradient by up to a quarter, or by 0.04 × 10²¹ V/m² where it is small.", "Where the asymmetry is near 1, Vzz's sign and axis say little."]}, "run_times": {"this_property": ["r²SCAN single point with electric field gradients, 2 runs (11 atoms): 12 s (400 k-points) and 20 s (768 k-points) on 16 vCPUs (Intel Xeon).", "r²SCAN single point (11 atoms, 400 k-points): 23 s on 16 vCPUs (Intel Xeon).", "Together these used 15 vCPU-minutes."]}}